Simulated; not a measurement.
{"formula": "HgSn3SbAs", "space_group": "P2_1/m", "property": "relaxed structure and formation energy", "method": {"name": "r²SCAN+rVV10", "program": "dft", "known_error": "On compounds with a large volume per atom in our tests, it missed measured formation enthalpies by 0.06 eV per atom and volumes by 1.7% on average. Its competing phases and elements may have used any of our builds. Put on one zero, their energies agreed within 0.13 meV per atom in nine of ten, but about one magnetic run in fifty ended in another state."}, "notes": ["A learned potential took the relaxation's first steps, and DFT finished it. No distortion of lower symmetry was looked for, except any that an order of spins or orbitals brings, so the crystal may be unstable against one.", "The values with spin–orbit coupling rest on a further run, with no atom moved. All the others leave it out.", "The hull is built from a list of measured and predicted phases of these elements, in the same method. Most of those were relaxed by a learned potential and then loosely by DFT, which in a few left the potential's cell as it was.", "The states at the Fermi level are averaged over about 0.1 eV.", "A label such as Sn1 counts that element's sites, in the structure's order.", "Our list of phases has no other structure of this formula, so none was compared."], "structure": {"cell": {"a": 8.668, "b": 4.124, "c": 8.879, "beta": 93.54}, "sites": [["Hg", "2e", 0.1204, 0.25, 0.1598], ["Sn", "2e", 0.1469, 0.25, 0.8332], ["Sn", "2e", 0.615, 0.25, 0.8457], ["Sn", "2e", 0.6255, 0.25, 0.4911], ["Sb", "2e", 0.13, 0.25, 0.4922], ["As", "2e", 0.6186, 0.25, 0.1634]], "relaxed_in": "r²SCAN+rVV10", "before_relaxation": {"source": "a calculated one from the Alexandria database", "space_group": "P2_1/m", "cell": {"a": 8.943, "b": 4.165, "c": 8.971, "beta": 93.3}, "sites": [["Hg", "2e", 0.1212, 0.25, 0.1604], ["Sn", "2e", 0.1541, 0.25, 0.8353], ["Sn", "2e", 0.6138, 0.25, 0.8462], ["Sn", "2e", 0.6297, 0.25, 0.4887], ["Sb", "2e", 0.1296, 0.25, 0.4908], ["As", "2e", 0.6183, 0.25, 0.1641]]}}, "values": {"formation_energy_eV_per_atom": 0.031, "energy_above_hull_meV_per_atom": 69, "cohesive_energy_eV_per_atom": 2.8, "band_gap_eV": 0.0, "states_at_fermi_level_per_eV_per_atom": 0.4, "unenhanced_sommerfeld_coefficient_mJ_per_K2_per_mol_of_atoms": 0.94, "density_g_per_cm3": 7.9, "volume_Å3_per_atom": 26.4, "magnetic_order": "none", "formation_energy_with_spin_orbit_eV_per_atom": 0.025, "band_gap_with_spin_orbit_eV": 0.0, "states_at_fermi_level_with_spin_orbit_per_eV_per_atom": 0.4, "dimensions_of_bonding": 3, "is_polar": false, "nearest_neighbours_Å": {"Sn–As": 2.82, "Hg–Sn": 2.92, "Hg–Sb": 2.95}, "neighbours": {"Hg": "5 Sn (1 at 2.92, 2 at 3.09 and 2 at 3.10 Å) and 1 Sb at 2.95 Å", "Sn1": "2 As at 2.89 Å, 3 Hg (1 at 2.92 and 2 at 3.10 Å) and 1 Sb at 3.02 Å", "Sn2": "3 As (1 at 2.82 and 2 at 2.89 Å), 2 Hg at 3.09 Å and 1 Sn at 3.16 Å", "Sn3": "1 As at 2.91 Å, 2 Sb at 2.95 Å and 3 Sn (2 at 3.01 and 1 at 3.16 Å)", "Sb": "1 Hg at 2.95 Å, 3 Sn (2 at 2.95 and 1 at 3.02 Å) and 2 Sb at 3.06 Å", "As": "6 Sn (1 at 2.82, 4 at 2.89 and 1 at 2.91 Å) [AsSn₆ octahedron]"}, "shortest_distances_of_other_pairs_Å": {"Hg–Hg": 3.99}, "lowest_mixture_of_other_formulas": [{"formula": "Sn4As3", "space_group": "R-3m", "share_of_atoms": 0.389, "formation_energy_eV_per_atom": -0.087, "structure_is_from": "the Materials Project"}, {"formula": "SnSb", "space_group": "C2/m", "share_of_atoms": 0.333, "formation_energy_eV_per_atom": -0.014, "structure_is_by_analogy": true}, {"formula": "Hg", "share_of_atoms": 0.167}, {"formula": "Sn", "share_of_atoms": 0.111}], "energy_above_that_mixture_meV_per_atom": 69}, "notes_on_the_results": {"notes": ["Through its 2 As, Sn1 shares an edge with 1 Sn, and corners with 8 Sn (Sn–As–Sn 89 to 179°). Through its 3 As, Sn2 shares edges with 3 Sn, and corners with 9 Sn (Sn–As–Sn 89 to 179°). Through its 1 As, Sn3 shares corners with 5 Sn (Sn–As–Sn 90 to 179°). That count leaves out Hg and Sb.", "The formation energy is relative to solid Hg, grey Sn, rhombohedral Sb and grey As.", "No moments survive from a start with parallel spins."]}, "run_times": {"relaxation_and_ground_state": ["The learned potential PET-MAD, first guess at the structure, which DFT may not use (12 atoms): 14 s on 4 vCPUs (Intel Xeon).", "r²SCAN+rVV10 single point, 4 runs (12 atoms): from 9 s (108 k-points, light settings) to 41 s (300 k-points) on 4 vCPUs, summing to 1.7 min.", "r²SCAN+rVV10 relaxation (12 atoms, 108 k-points, 6 steps): 55 s on 4 vCPUs (Intel Xeon Platinum 8488C).", "r²SCAN+rVV10 relaxation (12 atoms, 300 k-points, 6 steps): 5 s on one H100 GPU.", "r²SCAN+rVV10 single point with band energies (12 atoms, 150 k-points, bands at 226 k-points): 21 s on 16 vCPUs (Intel Xeon).", "r²SCAN+rVV10 single point with density of states (12 atoms, 72 k-points, 576-point k-mesh for the density of states): 15 s on 16 vCPUs (Intel Xeon).", "r²SCAN+rVV10+SOC single point with density of states (12 atoms, 72 k-points, 576-point k-mesh for the density of states): 4 s on one H100 GPU.", "Together these used 21 vCPU-minutes and 9 s of an H100."]}}